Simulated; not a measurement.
{"material": "amorphous Hf₅₀Al₃₀Ta₂₀ oxide", "family": "amorphous high-κ oxides", "design": {"base": "Hf", "second": "Al", "second_percent": 30, "third": "Ta", "third_percent": 20, "fourth": null, "fourth_percent": 0, "nitrogen": 0}, "nominal_atomic_percent": {"Al": 10.17, "Hf": 16.95, "O": 66.1, "Ta": 6.78}, "method": "One cell of this glass, which learned potentials quenched from the melt and DFT then relaxed. One cell's values scatter about the glass's. Springs kept the hot anions from pairing. So fast a quench leaves more disorder than a real glass has, and the composition may really crystallise or unmix. VASP then calculated the cells in r²SCAN+rVV10 at one k-point, without spin. A cell counts as relaxed if no force is over 0.15 eV/Å. A learned potential proposes how the ions follow a strain or a field, and directions in which it slides are pinned. That can leave one cell's modulus a fifth too high. The moduli are Voigt's averages, an upper bound. Neighbours are counted within 1.32 times the cation's usual distance to its three nearest anions, and their means are over the cations. The mean bond length averages each kind of bond's median. The formation energy is from the elements' crystals and molecules, whose runs had their own cutoff and k-meshes, with no correction. The electrons' responses are plain r²SCAN's. The spectrum is of independent electrons on a finer mesh, with the empty bands raised by HSE06's shift. Tauc's line is fitted where α is 30,000 to 200,000 per cm, and no gap is given where it ends well below the cells' lowest transitions. The index is at 633 nm, from ε∞ in a finite field, with that spectrum's dispersion.", "check_against_measurements": {"summary": "Against measurements on dense films and bulk glasses of oxides and oxynitrides, this method's mean error, and its root-mean-square error in a change, were: density 1% low and 5% (45 cases); Young's modulus 18% low and 21% (29 cases); index 1% high and 3% (34 cases); dielectric constant κ 3% low and 37% (76 cases); Tauc gap 13% low and 23% (31 cases, and 1 with no value). Over amorphous materials of all sorts, they were 1% high and 2% for 50 bond lengths, and 1% high and 13% for 53 coordination numbers. No formation energy or thermal conductivity was compared.", "properties": {"density": {"bar": "met", "least_change_taken_as_resolved": "12%"}, "Young's modulus": {"bar": "missed, with an error in a change of 21% (23% among films), against a bar of 11% and 64% for predicting no change", "least_change_taken_as_resolved": "26%"}, "refractive index": {"bar": "missed, with an error in a change of 4.1% among films, against a bar of 3.5% and 19% for predicting no change", "least_change_taken_as_resolved": "7%"}, "dielectric constant κ": {"bar": "missed, with an error in a change of 37% (45% among films), against a bar of 15% and 90% for predicting no change", "least_change_taken_as_resolved": "57%"}, "Tauc gap": {"bar": "missed, with an error in a change of 23%, against a bar of 9% and 39% for predicting no change", "least_change_taken_as_resolved": "26%"}, "mean bond length": {"bar": "missed, with an error in a change of 2.7% among films, against a bar of 2% and 22% for predicting no change", "least_change_taken_as_resolved": "4%"}, "mean coordination number": {"bar": "missed, with an error in a change of 13% (15% among films), against a bar of 10% and 69% for predicting no change", "least_change_taken_as_resolved": "17%"}}}, "atoms_in_the_cell": {"Al": 10, "Hf": 17, "O": 64, "Ta": 6}, "density_g_per_cm3": 7.493, "youngs_modulus_gpa": 135.811, "mean_coordination": 5.727, "mean_bond_length_angstrom": 2.014, "formation_energy_ev_per_atom": -3.457, "static_dielectric_constant": 15.027, "refractive_index": 1.978, "tauc_gap_ev": 5.19, "bulk_modulus_gpa": 129.088, "shear_modulus_gpa": 51.263, "electronic_dielectric_constant": 3.801, "hse06_gap_between_levels_at_gamma_ev": 5.395, "failures": [], "structure_from_the_learned_potential": {"cubic_cell_side_angstrom": 10.646, "positions_angstrom": {"Al": [[9.136, 1.872, 2.261], [2.551, 1.374, 6.982], [0.237, 6.87, 1.758], [2.139, 1.518, 4.195], [6.244, 1.754, 0.964], [0.616, 7.126, 5.316], [7.529, 9.6, 4.44], [5.43, 3.842, 6.307], [6.089, 1.829, 3.671], [4.494, 10.434, 4.968]], "Hf": [[8.336, 9.43, 0.906], [7.374, 9.234, 7.882], [2.415, 8.864, 0.09], [1.017, 5.875, 9.276], [7.027, 6.789, 2.601], [10.363, 0.24, 6.043], [9.786, 4.648, 4.183], [3.303, 0.946, 1.605], [3.303, 3.232, 9.734], [2.181, 4.504, 6.548], [4.177, 6.808, 5.138], [2.856, 8.871, 7.081], [0.205, 9.615, 3.04], [4.682, 6.434, 9.06], [8.484, 6.575, 9.699], [1.017, 3.645, 1.633], [10.58, 8.835, 8.403]], "O": [[3.619, 6.775, 3.262], [5.853, 2.795, 5.042], [0.633, 7.725, 3.605], [6.59, 0.018, 0.539], [9.079, 0.355, 10.35], [0.473, 4.561, 7.761], [5.547, 5.789, 1.868], [10.42, 2.126, 8.654], [1.352, 0.14, 7.354], [3.988, 7.367, 10.636], [1.797, 7.851, 8.874], [6.002, 8.555, 9.383], [4.558, 1.603, 10.431], [10.046, 8.435, 1.521], [3.793, 0.236, 6.528], [1.869, 2.121, 2.622], [4.044, 9.877, 0.804], [7.714, 7.36, 0.791], [0.229, 5.259, 2.504], [2.912, 5.375, 8.367], [4.036, 4.814, 5.768], [2.305, 6.873, 6.051], [6.53, 5.106, 6.839], [3.498, 9.713, 8.971], [4.231, 4.839, 10.464], [10.105, 2.461, 0.859], [5.135, 3.442, 8.118], [1.517, 4.213, 10.383], [7.188, 8.692, 5.93], [2.228, 2.508, 5.602], [2.866, 4.416, 2.0], [9.404, 6.904, 5.335], [7.413, 1.997, 2.449], [7.782, 2.63, 7.752], [8.264, 5.473, 3.243], [10.0, 2.189, 6.064], [9.186, 10.084, 7.483], [9.236, 10.01, 4.622], [3.562, 0.599, 3.747], [0.672, 8.655, 6.43], [1.861, 7.054, 1.006], [7.412, 8.805, 2.872], [2.011, 1.751, 0.105], [8.738, 8.677, 9.538], [4.421, 7.517, 7.357], [6.171, 0.149, 4.42], [1.748, 10.025, 1.774], [9.404, 0.143, 2.182], [6.197, 0.189, 8.267], [5.011, 1.922, 2.236], [6.255, 6.689, 4.665], [6.526, 5.685, 9.518], [10.144, 6.903, 8.368], [10.204, 6.165, 0.134], [0.824, 5.186, 5.163], [0.797, 9.971, 9.913], [1.017, 0.216, 4.482], [8.794, 4.61, 6.015], [3.896, 8.813, 5.2], [7.711, 7.166, 7.759], [10.032, 2.9, 3.347], [8.71, 4.619, 8.906], [2.599, 2.788, 7.962], [6.91, 2.946, 10.527]], "Ta": [[0.055, 1.167, 10.16], [9.493, 3.424, 7.424], [5.202, 10.237, 9.748], [6.852, 3.822, 8.934], [3.711, 5.982, 1.52], [7.683, 6.464, 6.018]]}}, "structure_relaxed_by_dft": {"cubic_cell_side_angstrom": 10.626, "positions_angstrom": {"Al": [[9.124, 1.87, 2.254], [2.516, 1.365, 6.987], [0.236, 6.85, 1.764], [2.128, 1.511, 4.189], [6.228, 1.75, 0.971], [0.615, 7.105, 5.298], [7.502, 9.587, 4.426], [5.414, 3.833, 6.321], [6.079, 1.835, 3.675], [4.481, 10.411, 4.963]], "Hf": [[8.315, 9.413, 0.886], [7.351, 9.223, 7.86], [2.414, 8.844, 0.088], [1.028, 5.876, 9.267], [7.019, 6.781, 2.59], [10.334, 0.242, 6.016], [9.765, 4.629, 4.17], [3.295, 0.937, 1.61], [3.303, 3.242, 9.715], [2.174, 4.494, 6.54], [4.176, 6.785, 5.123], [2.848, 8.841, 7.059], [0.206, 9.59, 3.028], [4.702, 6.431, 9.04], [8.476, 6.567, 9.683], [1.024, 3.636, 1.629], [10.562, 8.838, 8.384]], "O": [[3.595, 6.767, 3.249], [5.848, 2.795, 5.053], [0.628, 7.692, 3.582], [6.583, 0.018, 0.545], [9.046, 0.356, 10.274], [0.471, 4.566, 7.746], [5.541, 5.768, 1.872], [10.401, 2.146, 8.638], [1.31, 0.137, 7.374], [3.99, 7.356, 10.616], [1.799, 7.851, 8.85], [5.988, 8.536, 9.366], [4.566, 1.598, 10.418], [10.023, 8.411, 1.51], [3.749, 0.223, 6.514], [1.846, 2.099, 2.615], [4.044, 9.853, 0.801], [7.693, 7.357, 0.781], [0.241, 5.241, 2.509], [2.911, 5.362, 8.366], [4.03, 4.8, 5.765], [2.301, 6.846, 6.046], [6.501, 5.104, 6.866], [3.486, 9.703, 8.952], [4.248, 4.842, 10.436], [10.077, 2.468, 0.85], [5.111, 3.442, 8.129], [1.521, 4.207, 10.36], [7.146, 8.682, 5.912], [2.204, 2.5, 5.598], [2.881, 4.378, 1.982], [9.385, 6.896, 5.317], [7.404, 1.974, 2.458], [7.76, 2.627, 7.739], [8.271, 5.468, 3.202], [9.984, 2.199, 6.039], [9.157, 10.049, 7.436], [9.207, 10.01, 4.586], [3.553, 0.593, 3.738], [0.676, 8.638, 6.399], [1.852, 7.021, 0.98], [7.392, 8.799, 2.86], [2.015, 1.755, 0.107], [8.722, 8.668, 9.512], [4.422, 7.5, 7.334], [6.151, 0.155, 4.418], [1.754, 9.998, 1.771], [9.419, 0.15, 2.125], [6.182, 0.198, 8.238], [4.998, 1.924, 2.243], [6.243, 6.66, 4.649], [6.533, 5.684, 9.524], [10.137, 6.9, 8.355], [10.184, 6.137, 0.141], [0.813, 5.168, 5.162], [0.791, 9.944, 9.917], [1.031, 0.19, 4.482], [8.754, 4.614, 5.999], [3.892, 8.787, 5.185], [7.708, 7.161, 7.747], [10.02, 2.874, 3.354], [8.698, 4.613, 8.889], [2.58, 2.782, 7.957], [6.924, 2.943, 10.539]], "Ta": [[0.051, 1.168, 10.144], [9.478, 3.424, 7.413], [5.185, 10.232, 9.731], [6.842, 3.814, 8.94], [3.707, 5.966, 1.506], [7.669, 6.446, 6.013]]}}, "run_times": ["melt and quench on the learned potential PET-MAD-S 1.6 (with VASP's single points, to correct its pressure), 6 runs (97 to 103 atoms): 4,983 to 5,946 s each on 4 vCPUs (AMD EPYC).", "r²SCAN+rVV10 relaxation in VASP, 6 runs (97 to 103 atoms): 362 to 530 s each on 16 vCPUs (AMD EPYC, Intel Xeon).", "r²SCAN response to a field in VASP, 4 runs (97 to 103 atoms): 1,754 to 2,431 s each on 16 vCPUs (AMD EPYC).", "r²SCAN+rVV10 force constants in VASP, 4 runs (97 to 103 atoms): 635 to 1,042 s each on 16 vCPUs (AMD EPYC).", "r²SCAN+rVV10 elastic constants in VASP, 6 runs (97 to 103 atoms): 769 to 1,203 s each on 16 vCPUs (AMD EPYC, Intel Xeon).", "HSE06 levels in VASP, 4 runs (97 to 103 atoms): 186 to 282 s each on 16 vCPUs (AMD EPYC).", "r²SCAN optical spectrum in VASP, 4 runs (97 to 103 atoms): 655 to 924 s each on 16 vCPUs (AMD EPYC)."]}